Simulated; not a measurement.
{"formula": "Li3Mn(PO4)2", "space_group": "C2/c", "property": "electric field gradients and quadrupole couplings", "method": {"name": "r²SCAN+U (U = 1.7 eV on Mn)", "program": "dft", "known_error": "In our tests on 74 crystals, none a known magnet or with a U, 83 quadrupole couplings lay typically 10% from the measured ones, but small ones can be far off, and in four salts with nearly degenerate d orbitals Fe's Mössbauer splittings were mostly 1.6 to 3 times too large."}, "notes": ["The gradients are for atoms at rest. Vzz is the tensor's principal value of largest size. A coupling is the size of eQVzz/h, for the isotope's tabulated quadrupole moment Q (Stone, IAEA, INDC(NDS)-0833, 2021). A site's number counts its element's sites in the structure's order.", "The gradients are those of the magnetic state, whose order, uneven filling of the orbitals or slight distortion can give a site a gradient or an asymmetry that the structure's symmetry forbids. Where it makes a site's atoms differ, the largest is given. An NQR line leaves out the hyperfine field of that order, which would split it.", "The remaining notes are on the crystal's structure and ground state.", "In our tests on oxides, the gap in r²SCAN with a U missed measured ones by 0.5 eV on average, and was about as often too wide as too narrow.", "r²SCAN+U can choose the wrong magnetic order, or give one to a crystal that really has none."], "caution": "Some of these results are doubtful; see the notes after them.", "values": {"sites": {"Li1": {"Vzz_1e21_V_per_m2": 0.24, "asymmetry": 0.2, "isotope": "7Li", "quadrupole_coupling_size_MHz": 0.23, "highest_NQR_line_MHz": 0.116}, "Li2": {"Vzz_1e21_V_per_m2": -0.066, "asymmetry": 0.92, "isotope": "7Li", "quadrupole_coupling_size_MHz": 0.064, "highest_NQR_line_MHz": 0.036}, "Mn": {"Vzz_1e21_V_per_m2": 1.68, "asymmetry": 0.75, "Vzz_axis": "at 75° to its shortest bond (to O)", "isotope": "55Mn", "quadrupole_coupling_size_MHz": 13.4, "highest_NQR_line_MHz": 3.69}, "P": {"Vzz_1e21_V_per_m2": -1.68, "asymmetry": 0.1}, "O1": {"Vzz_1e21_V_per_m2": 8.17, "asymmetry": 0.17, "isotope": "17O", "quadrupole_coupling_size_MHz": 5.05, "highest_NQR_line_MHz": 1.51}, "O2": {"Vzz_1e21_V_per_m2": 11.3, "asymmetry": 0.43, "isotope": "17O", "quadrupole_coupling_size_MHz": 6.97, "highest_NQR_line_MHz": 2.02}, "O3": {"Vzz_1e21_V_per_m2": 8.25, "asymmetry": 0.15, "isotope": "17O", "quadrupole_coupling_size_MHz": 5.11, "highest_NQR_line_MHz": 1.53}, "O4": {"Vzz_1e21_V_per_m2": 9.92, "asymmetry": 0.61, "isotope": "17O", "quadrupole_coupling_size_MHz": 6.14, "highest_NQR_line_MHz": 1.73}}}, "structure": {"cell": {"a": 8.868, "b": 4.66, "c": 13.638, "beta": 99.76}, "sites": [["Li", "4e", 0, 0.0146, 0.25], ["Li", "8f", 0.1672, 0.4931, 0.6643], ["Mn", "4a", 0, 0, 0], ["P", "8f", 0.1569, 0.4952, 0.3833], ["O", "8f", 0.0379, 0.264, 0.8586], ["O", "8f", 0.1099, 0.3196, 0.4683], ["O", "8f", 0.1676, 0.3004, 0.294], ["O", "8f", 0.1843, 0.1418, 0.0839]], "relaxed_in": "r²SCAN+U (U = 1.7 eV on Mn)", "starting_structure": "a calculated one from the Alexandria database"}, "ground_state": {"method": "r²SCAN+U", "program": "dft", "energy_above_hull_meV_per_atom": 19, "magnetic_order": "ferromagnetic", "kind_of_order_is_decided_in_this_method": false}, "notes_on_the_results": {"notes": ["By Löwdin's projections, Mn's d orbitals hold 4.96 electrons, and dxy + dx²−y² − (dxz + dyz)/2 − dz² is +0.17, with z along the axis of Vzz. These counts move charge from anions to cations, so they compare only between sites with like neighbours, and to about 0.03 electron. A positive imbalance makes Vzz more positive, but uneven p orbitals, which aren't counted, often outweigh it.", "Where the asymmetry is near 1, Vzz's sign and axis say little.", "The remaining notes are on the crystal's structure and ground state.", "The magnetic order is undecided, since the lowest states are too close to rank with confidence.", "The gap depends on the order: in r²SCAN+U and on the same k-points, another state, with opposed spins and no net moment, has a gap that is 0.06 eV wider.", "The electrons with a U may settle in several states, and this is the lowest that a search found in this cell."]}, "run_times": {"this_property": ["r²SCAN+U single point with electric field gradients (28 atoms, 192 k-points, spin-polarised): 40 s on 16 vCPUs (Intel Xeon).", "r²SCAN+U single point (28 atoms, 192 k-points, spin-polarised): 60 s on 16 vCPUs (Intel Xeon).", "Together these used 27 vCPU-minutes."]}}